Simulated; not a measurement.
{"material": "amorphous Si₆₈Al₁₈Ca₁₄ oxynitride with 25% N", "nominal_atomic_percent": {"Al": 6.99, "Ca": 5.44, "N": 15.28, "O": 45.85, "Si": 26.42}, "how_its_cells_were_made": "The learned potential PET-MAD-S 1.6 cooled 6 melts of about 99 atoms (starting temperature 3600 to 4400 K) at 79 to 96 K/ps, with its pressure corrected to DFT's, to 45% of their starting temperature, and then to 300 K in a few ps. VASP, in r²SCAN+rVV10 without spin, then relaxed each glass's atoms and volume at 0 K. Springs kept the hot anions from pairing. So fast a quench leaves more disorder than a real glass has, and the composition may really crystallise or unmix.", "cell": "Number 4 of 6. One cell's values scatter about the glass's.", "atoms_in_the_cell": {"Al": 7, "Ca": 5, "N": 15, "O": 45, "Si": 26}, "structure": {"method": "A learned potential's quench, last relaxed in r²SCAN+rVV10 by our DFT code.", "cubic_cell_side_angstrom": 10.782, "positions_angstrom": {"Al": [[4.94, 10.44, 4.87], [0.21, 6.01, 2.77], [2.06, 2.81, 6.22], [1.75, 9.41, 0.78], [6.32, 0.04, 1.28], [9.85, 7.81, 1.17], [8.83, 2.86, 6.82]], "Ca": [[1.39, 2.55, 0.79], [5.3, 10.08, 8.64], [9.76, 0.26, 2.16], [7.82, 0.68, 4.55], [2.16, 9.91, 6.83]], "N": [[1.63, 3.64, 4.69], [9.76, 5.08, 3.85], [1.65, 4.69, 10.26], [6.95, 5.06, 4.32], [0.6, 10.68, 8.83], [5.32, 1.7, 0.94], [10.67, 9.34, 0.53], [0.11, 2.52, 2.77], [5.54, 2.71, 3.68], [10.54, 6.12, 1.01], [7.57, 2.89, 10.11], [1.6, 2.14, 9.27], [4.16, 4.88, 4.78], [8.43, 7.49, 4.93], [4.39, 0.33, 3.2]], "O": [[1.88, 5.78, 3.14], [5.74, 3.24, 6.4], [9.79, 2.31, 8.34], [6.76, 0.25, 10.31], [2.45, 8.62, 10.18], [10.33, 7.74, 3.03], [2.08, 4.0, 7.47], [3.58, 2.22, 5.6], [2.1, 6.26, 5.67], [8.49, 4.52, 7.1], [5.57, 1.77, 8.69], [8.45, 6.97, 8.09], [2.18, 9.38, 2.46], [5.73, 9.18, 1.08], [6.73, 8.37, 9.51], [9.06, 9.45, 8.98], [5.42, 0.5, 6.37], [8.17, 8.05, 0.95], [8.24, 3.02, 3.01], [5.81, 7.12, 5.58], [3.54, 6.45, 9.38], [3.3, 0.21, 8.54], [10.19, 3.45, 0.01], [0.32, 8.25, 5.59], [9.64, 0.92, 10.55], [7.63, 1.61, 6.88], [3.85, 8.58, 7.83], [6.3, 4.51, 1.8], [7.62, 0.29, 2.39], [1.5, 7.64, 7.87], [3.88, 5.35, 1.08], [0.99, 1.48, 6.68], [9.54, 9.98, 4.28], [5.21, 6.62, 3.0], [6.44, 9.51, 4.69], [2.14, 0.34, 0.37], [1.75, 0.77, 3.92], [2.96, 2.54, 2.48], [10.06, 5.36, 9.17], [3.81, 3.88, 9.59], [10.5, 6.01, 6.72], [9.46, 2.63, 5.2], [3.32, 9.68, 4.94], [6.0, 6.66, 0.43], [7.25, 8.94, 7.05]], "Si": [[2.86, 10.39, 3.5], [0.95, 7.0, 6.48], [9.1, 2.44, 10.06], [6.68, 8.12, 0.38], [9.35, 5.68, 7.8], [2.14, 0.5, 9.55], [9.73, 3.33, 3.72], [7.93, 8.43, 8.44], [6.97, 8.27, 5.56], [10.15, 10.19, 9.94], [4.72, 3.26, 5.12], [3.29, 5.24, 10.39], [2.43, 5.14, 4.52], [0.43, 1.49, 8.18], [5.45, 5.97, 4.48], [4.56, 1.86, 2.44], [6.04, 1.82, 7.14], [9.88, 8.45, 4.47], [5.35, 5.8, 1.6], [2.3, 3.64, 8.99], [6.8, 3.75, 3.14], [8.43, 5.84, 4.48], [6.3, 1.83, 10.24], [10.76, 5.03, 10.57], [1.63, 2.38, 3.55], [2.89, 7.83, 8.84]]}}, "density": {"method": "The volume that VASP's r²SCAN+rVV10 gave after the learned potential's quench.", "known_error": "It was 4% from the measured density (root mean square) in 45 oxide glasses and dense films.", "g_per_cm3": 2.72}, "thermal_conductivity": {"method": "Calculated by the harmonic theory of Allen and Feldman, in r²SCAN+rVV10 without spin, by our plane-wave PAW DFT code. That relaxed the cell's atoms again at its volume, to 0.003 eV/Å, and found its force constants by perturbation theory, at 500 eV and Γ. They were interpolated to 4×4×4 wavevectors, with the long-ranged forces of the Born charges. A mode's diffusivity sums its couplings to the others by the heat flux, and we gave that sum's delta function a Gaussian's standard deviation of 1.5 meV, which is four spacings of the lower half of the modes. The modes have Bose–Einstein statistics, and the structure is frozen at every temperature. Anharmonicity, the long free paths of sound waves, any electrons' heat and a film's interfaces are left out.", "known_error": "It usually reads low, and it failed its check on films. For about 55 bulk oxide glasses at room temperature, it gave a median 0.8 of the measured value, and 0.65 to 1.1 for eight in ten. About a quarter of those were measured as diffusivities, which we multiplied by our own heat capacities. For 19 oxide and nitride films the median was 0.8 too, but that range was 0.5 to 1.6, and it predicted the changes between one laboratory's films no better than assuming none. In–Zn and In–Ga–Zn oxides read 0.45 to 0.75, and no oxide of Hf or Zr could be checked. Other temperatures are nearly unchecked, and the cold values can be much lower still, as Si₃N₄'s was at 100 K.", "at_300_k_w_per_m_k": 0.983, "along_x_y_and_z_at_300_k_w_per_m_k": [0.956, 0.954, 1.04], "by_temperature_w_per_m_k": {"100 K": 0.453, "150 K": 0.657, "200 K": 0.801, "250 K": 0.906, "300 K": 0.983, "400 K": 1.09, "500 K": 1.15, "600 K": 1.19}}, "dielectric_response": {"method": "Perturbation theory in r²SCAN+rVV10 by our DFT code, on a shifted 2×2×2 mesh, with the ions' part from the harmonic modes at Γ. One soft mode can dominate that part in a cell.", "known_error": "These weren't themselves checked against measurements. In 356 oxide cells both constants were a median 2% above those of a method in VASP, whose static constant erred by about 25% against measured oxides. That one was 1.6 to 1.8 times too high for five of nine films with much La or Zr, and only 0.4 to 0.6 of the four highest measured constants, those of Nb₂O₅, SrTa₂O₆, LaLuO₃ and a bismuth borate.", "electronic_dielectric_constant": 2.81, "static_dielectric_constant": 6.38, "mean_born_charges_e": {"Al": 2.64, "Ca": 2.36, "N": -2.11, "O": -1.79, "Si": 3.15}}, "run_times": ["r²SCAN+rVV10 relaxation, perturbation theory with a field and Allen–Feldman sums in our DFT code (98 atoms): 364 s on 16 vCPUs (AMD EPYC)."]}